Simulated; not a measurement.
{"formula": "BiGa2Se4", "space_group": "P4/nnc", "property": "electric field gradients and quadrupole couplings", "method": {"name": "r²SCAN+rVV10", "program": "dft", "known_error": "In our tests on 74 crystals, 83 quadrupole couplings of various elements lay typically 10% from the measured ones, and within 25% four times in five, though small ones can be far off."}, "notes": ["The gradients are for atoms at rest. Vzz is the tensor's principal value of largest size. A coupling is the size of eQVzz/h, for the isotope's tabulated quadrupole moment Q (Stone, IAEA, INDC(NDS)-0833, 2021, and for Bi arXiv:2503.19488). A site's number counts its element's sites in the structure's order. The gradients are calculated with harder PAW data than usual, which can change the gradients at elements other than Bi by about a tenth.", "Spin–orbit coupling is left out, which can move the gradients at and beside Bi. In our tests it moved some heavy elements' by next to nothing, and Bi's in Bi₂Se₃ by over half.", "The remaining notes are on the crystal's structure and ground state.", "Without spin–orbit coupling, the gap in r²SCAN+rVV10 of a compound of Pb, Bi or Po can be far wider than the real one, as it is in PbTe and Bi₂Te₃.", "With spin–orbit coupling a gap in r²SCAN+rVV10 is usually too narrow, so it needn't be nearer the real one than the gap without."], "caution": "The crystal's structure or ground state is in some doubt; see the notes after the results.", "structure": {"origin_choice": 2, "cell": {"a": 7.752, "c": 12.547}, "sites": [["Bi", "4e", 0.25, 0.25, 0.1241], ["Ga", "4c", 0.25, 0.75, 0.75], ["Ga", "4d", 0.25, 0.75, 0], ["Se", "16k", 0.0746, 0.5892, 0.1254]], "relaxed_in": "r²SCAN+rVV10", "starting_structure": "a calculated one from the Materials Project"}, "values": {"sites": {"Bi": {"Vzz_1e21_V_per_m2": -83.1, "asymmetry": 0.0, "Vzz_axis": "along c (towards a neighbouring Bi)", "isotope": "209Bi", "quadrupole_coupling_size_MHz": 848, "highest_NQR_line_MHz": 141}, "Ga1": {"Vzz_1e21_V_per_m2": -1.46, "asymmetry": 0.57, "isotope": "69Ga", "quadrupole_coupling_size_MHz": 6.03, "highest_NQR_line_MHz": 3.17}, "Ga2": {"Vzz_1e21_V_per_m2": -1.54, "asymmetry": 0.0, "isotope": "69Ga", "quadrupole_coupling_size_MHz": 6.37, "highest_NQR_line_MHz": 3.18}, "Se": {"Vzz_1e21_V_per_m2": -12.0, "asymmetry": 0.44}}}, "ground_state": {"method": "r²SCAN+rVV10", "program": "dft", "energy_above_hull_meV_per_atom": 0, "magnetic_order": "none"}, "notes_on_the_results": {"notes": ["By Löwdin's projections, Bi's p orbital along the axis of Vzz holds 1.04 electrons, and the two across it 0.72 each on average. These counts move charge from anions to cations, so they compare only between sites with like neighbours, and to about 0.03 electron. In our tests such counts followed large changes of a gradient, but not always those of about 10%.", "The remaining notes are on the crystal's structure and ground state.", "The ground state's band edges weren't searched for again with spin–orbit coupling, so its gap with that may be too wide."]}, "run_times": {"this_property": ["r²SCAN+rVV10 single point with electric field gradients (28 atoms, 75 k-points, 800 eV cutoff): 65 s on 16 vCPUs (AMD EPYC).", "r²SCAN+rVV10 single point (28 atoms, 75 k-points): 24 s on 16 vCPUs (AMD EPYC).", "Together these used 24 vCPU-minutes."]}}